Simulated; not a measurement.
{"formula": "SrPd3AuIn", "space_group": "P-6m2", "property": "plasma frequency and Fermi velocity", "method": {"name": "r²SCAN", "program": "The DFT code and BoltzTraP2 26.3.1", "known_error": "In our tests on 28 metals, its plasma frequencies missed the measured ones by 13% in the median and were mostly too high, most of all in the magnets Fe and FeSn, at 1.7 and 2.6 times the measured."}, "notes": ["BoltzTraP2 interpolated the bands from 896 irreducible k-points. The sums over the Fermi surface are at 300 K, without spin–orbit coupling. The plasma frequency is Drude's, unscreened. All electrons are taken to have one mean free path λ, which isn't calculated. Correlations that make electrons heavier are left out."], "values": {"plasma_frequency_eV": 4.65, "rms_fermi_velocity_1e5_m_per_s": 7.33, "resistivity_times_mean_free_path_1e-16_ohm_m2": 17.7, "lowest_plasma_frequency_eV": 3.37, "highest_plasma_frequency_eV": 6.5, "resistivity_times_mean_free_path_along_best_axis_1e-16_ohm_m2": 10.3, "resistivity_times_mean_free_path_along_worst_axis_1e-16_ohm_m2": 27.6}, "structure": {"cell": {"a": 5.727, "c": 4.316}, "sites": [["Sr", "1a", 0, 0, 0], ["Pd", "3k", 0.5001, 0.4999, 0.5], ["Au", "1c", "1/3", "2/3", 0], ["In", "1e", "2/3", "1/3", 0]], "relaxed_in": "r²SCAN", "starting_structure": "a calculated one from the Open Quantum Materials Database"}, "ground_state": {"method": "r²SCAN", "program": "dft", "energy_above_hull_meV_per_atom": 31, "magnetic_order": "none"}, "notes_on_the_results": {"notes": ["The plasma frequency is 3.37 eV in the ab plane and 6.50 along c, with a root mean square of 4.65. On their own k-mesh, these sums have 0.32 states per eV and atom at the Fermi level.", "The resistivity times λ is 27.6 × 10⁻¹⁶ Ω m² in the ab plane and 10.3 along c, with a harmonic mean of 17.7."]}, "run_times": {"this_property": ["r²SCAN single point with band energies, 2 runs (6 atoms, 441 k-points): 14 s (bands at 60 k-points) and 22 s (bands at 152 k-points) on 4 vCPUs (AMD EPYC).", "r²SCAN single point with band energies, 5 runs (6 atoms, 441 k-points): from 12 s to 21 s (both of those: bands at 320 k-points) on 16 vCPUs (AMD EPYC), summing to 77 s.", "BoltzTraP2, band interpolation and Boltzmann transport, 4 runs (6 atoms, 4 bands): from 5 s (60 irreducible k-points) to 12 s (896 irreducible k-points) on 4 vCPUs (AMD EPYC), summing to 29 s.", "Together these used 25 vCPU-minutes."]}}